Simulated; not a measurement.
{"formula": "BaCuHg2F8", "space_group": "P-1", "property": "magnetic ground state among collinear orders", "method": {"name": "r²SCAN+U (U = 3 eV on Cu)", "program": "dft", "known_error": "It can choose the wrong order, or give one to a crystal that really has none, and on three antiferromagnets of divalent Cu in our tests, r²SCAN with a U made the strongest coupling 1.3 to 1.9 times the measured one. Its competing phases and elements may have used any of our builds. Put on one zero, their energies agreed within 0.13 meV per atom in nine of ten, but about one magnetic run in fifty ended in another state."}, "notes": ["The moments are spins alone, and a site's is that within a sphere whose radius is about 0.4 of its atom's shortest bond.", "A label such as F2 counts that element's sites, in the structure's order.", "The values with spin–orbit coupling rest on a further run, with no atom moved and the spins started along c. All the others leave it out.", "In our tests on five chlorides and bromides, the gap in r²SCAN with a U was up to 1.5 eV too narrow. We have tested no fluoride, whose gap may be several eV too narrow."], "caution": "Some of these results are doubtful; see the notes after them.", "values": {"magnetic_order": "antiferromagnetic", "kind_of_order_is_decided_in_this_method": true, "net_moment_μB_per_formula_unit": 0.0, "site_moments_μB": {"Cu": [0.78, -0.78], "F2": [0.05, -0.05], "F3": [0.05, -0.05]}, "with_spin_orbit": {"sizes_of_spin_moments_μB": {"Cu": 0.78}}, "without_it_on_the_same_k_points": {"sizes_of_spin_moments_μB": {"Cu": 0.78}}, "list_of_orders": [{"order": "the ground state's order (spins opposed in none of the Cu–Cu pairs at 4.31 Å, all at 5.49 Å and all at 7.80 Å)", "energy_meV_per_magnetic_atom": -0.6}, {"order": "spins opposed in none of the Cu–Cu pairs at 4.31 Å, all at 5.49 Å and none at 7.80 Å", "energy_meV_per_magnetic_atom": -0.6}, {"order": "spins opposed in all of the Cu–Cu pairs at 4.31 Å, none at 5.49 Å and none at 7.80 Å", "energy_meV_per_magnetic_atom": -0.5}, {"order": "spins opposed in all of the Cu–Cu pairs at 4.31 Å, none at 5.49 Å and all at 7.80 Å", "energy_meV_per_magnetic_atom": -0.5}, {"order": "parallel spins", "energy_meV_per_magnetic_atom": 0}]}, "structure": {"cell": {"a": 4.31, "b": 5.489, "c": 7.795, "alpha": 90.26, "beta": 84.58, "gamma": 87.15}, "sites": [["Ba", "1a", 0, 0, 0], ["Cu", "1b", 0, 0, 0.5], ["Hg", "2i", 0.4446, 0.4987, 0.2635], ["F", "2i", 0.0707, 0.3501, 0.7539], ["F", "2i", 0.1864, 0.1316, 0.2978], ["F", "2i", 0.3315, 0.7504, 0.5053], ["F", "2i", 0.4972, 0.2666, 0.0042]], "relaxed_in": "r²SCAN+U (U = 3 eV on Cu)", "starting_structure": "a calculated one from the Alexandria database"}, "ground_state": {"method": "r²SCAN+U", "program": "dft", "energy_above_hull_meV_per_atom": 64}, "notes_on_the_results": {"notes": ["By their coarse meshes of k-points, the list's energies can be several meV off.", "The lowest orders that were compared lie within 1 meV per magnetic atom of each other, so in this method the crystal would order only below about 10 K, if at all, unless other pairs of spins couple more strongly.", "Spins are parallel out to 4.31 Å, and opposed in all of the Cu–Cu pairs at 5.49 Å and in all at 6.81 Å. The spins form alternating (0 1 −1) layers, 4.5 Å apart.", "This is the lowest state found from nine collinear starts. The list's distances and energies, per Cu, are from rougher runs with fewer k-points, on the structure relaxed from parallel spins. With the full k-points, and relaxed only where that promised a gain, this state lies 0.6 meV per Cu below parallel spins. Relaxing this order promised next to no gain, so its structure is the one to which the parallel start relaxed. The list leaves out further states, from 0.0 up.", "The electrons with a U may settle in several states, and this is the lowest that a search found in this cell."]}}